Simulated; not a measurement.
{"material": "amorphous SiO₂/largely crystalline HfO₂ with an oxide layer of 75% Sn and 25% Ag", "family": "dipole layers between amorphous silica and largely crystalline hafnia", "design": {"dopant": "Sn", "codopant": "Ag", "share": 25}, "added_cations_1e14_per_cm2": {"Ag": 1.81, "Sn": 5.44}, "method": "Learned potentials made this structure. NEP89 quenched the two films, and PET-MAD relaxed them, and then, with every mass set to 25 u, melted the middle of the stack at 5000 K, held it at 3200 K for 4.5 ps, cooled it to 1400 K in 9 ps and then to 100 K, and relaxed it. r²SCAN at 500 eV (PAW, Γ point, dipole correction) then relaxed it for up to 12 steps, towards 0.12 eV/Å. Atoms tagged 0 stayed where the potentials put them, and those tagged 2 moved as one body. The undoped stacks' and crystalline oxides' values were calculated beforehand in the DFT code, with the same PAW files. A threshold shift is the vacuum step of a blank, which is the same stack with a layer of HfO₂, less this stack's.", "check_against_measurements": "This method missed its check: for six elements, differences between mean shifts were 0.32 V off, where 0.25 was allowed and predicting no change gives 0.44. That supports a large change's direction, and not its size. The other quantities are unchecked. No measured shift was compared for Ag. No measured shift was compared for Sn.", "limits": "There is no silicon channel, gate metal or fixed charge, and the layer was put at the interface by hand. The potentials have no explicit long-range electrostatics. PET-MAD's energies favour large dipoles more than r²SCAN's do, so it probably exaggerates differences between layers. The slab's free faces can set its gap. The melt's height is fixed by an assumed volume for each oxide, which the added thickness mostly repeats.", "note": "This is one small glass. Its step scatters from glass to glass by 0.6 to 1.2 V, depending on the layer, so only the mean of many is a prediction. A state's shares are as the DFT code divides it among the atoms, and another division would give other shares.", "zero_of_the_shifts": "The blank only adds HfO₂ to HfO₂, which should shift nothing, yet its vacuum step lies 0.26 ± 0.05 V from that of the stack with no layer, for an unknown cause. So the zero of these shifts is unsure by about that much, and those from the blank were mostly more negative than the measured ones. This layer's mean shift is negative from the blank and positive from the stack with no layer, so the calculation doesn't show which way it moves a threshold.", "threshold_shift_of_all_cells_V": {"mean": -0.268, "standard_error": 0.071, "cells": 116, "mean_from_the_stack_with_no_layer": 0.018}, "r2SCAN": {"vacuum_step_hafnia_less_silica_eV": -1.09, "slab_gap_eV": 2.425, "highest_filled_state_shares": {"O": 0.36, "Si": 0.01, "Hf": 0.01, "Sn": 0.01, "Ag": 0.61}, "lowest_empty_state_shares": {"O": 0.56, "Si": 0.02, "Hf": 0.04, "Sn": 0.27, "Ag": 0.1}, "threshold_shift_V": -0.459, "largest_force_left_eV_per_angstrom": 0.099, "dopants": {"Ag": {"effective_coordination_number": 4.45, "oxygen_bond_angstrom": 2.473, "share_of_its_oxygens_on_Si": 0.7, "share_of_its_oxygens_on_Hf": 0.5}, "Sn": {"effective_coordination_number": 4.89, "oxygen_bond_angstrom": 2.033, "share_of_its_oxygens_on_Si": 0.5, "share_of_its_oxygens_on_Hf": 0.42}}, "Si_O_Si_bridges": 39, "oxygens_on_one_Si": 18, "O_O_bonds": 0}, "structure_from_the_learned_potentials": {"cell_angstrom": [10.5, 10.5, 29.0], "elements": "O O Si O O O O O O O Si O O O Si Si O O Si Si O O Si Si O O Si O Si Si O Si Si Si Si Si O Si Si O Si O Si O O O O O Si O O O O O O Si O O O O O O O Si O O Si O O O O O Hf O O Hf O O O O O Hf Hf Hf O Hf O O O O Hf O O O Hf O O Hf Hf O O O O O O O Hf O O O Hf Hf Hf O O O O O O O O Hf O O O Hf Hf Hf O Hf O Hf O O Hf O O O O Hf Hf Hf O O O Sn Ag O Sn O O Ag Sn O O O O Sn O Sn O Sn O O O", "tags": "010111010010110100001001011111000111000000000101000011110111110111111000211212212211112222212211112211211212211121122121221121121222211211221221111111111111111111111", "positions_angstrom": [[8.918, 8.432, 8.29], [0.557, 9.794, 9.841], [9.775, 1.052, 7.056], [8.072, 9.898, 10.024], [8.824, 3.595, 11.668], [5.639, 10.319, 10.817], [4.837, 8.443, 7.888], [0.819, 9.829, 12.742], [6.283, 1.078, 8.504], [0.777, 1.049, 6.468], [5.313, 5.521, 11.044], [5.702, 6.305, 5.459], [9.82, 8.176, 11.06], [3.868, 4.808, 11.211], [7.134, 6.383, 6.331], [5.049, 1.031, 15.611], [3.78, 4.45, 5.204], [2.109, 9.531, 5.344], [1.842, 8.138, 6.185], [5.511, 2.351, 7.858], [6.628, 4.694, 10.521], [2.535, 3.349, 7.158], [4.111, 5.93, 5.855], [8.906, 1.959, 11.731], [6.579, 3.515, 7.635], [3.539, 6.376, 14.172], [0.586, 0.977, 9.782], [1.248, 4.606, 11.832], [8.258, 4.574, 10.391], [9.434, 9.045, 9.745], [4.159, 5.885, 7.479], [8.142, 3.76, 7.357], [2.794, 3.078, 8.727], [7.775, 6.326, 14.993], [5.074, 5.851, 14.089], [2.078, 6.996, 14.593], [8.94, 2.442, 6.756], [2.239, 0.499, 6.042], [9.228, 8.556, 6.699], [8.087, 7.658, 5.93], [5.133, 6.892, 8.322], [8.111, 5.044, 6.332], [3.501, 2.99, 5.893], [4.367, 2.756, 8.926], [4.866, 2.257, 6.384], [10.356, 1.557, 11.095], [2.849, 6.98, 5.536], [6.355, 1.675, 14.99], [3.508, 9.333, 8.217], [3.264, 0.193, 7.323], [6.653, 6.576, 7.874], [2.259, 8.384, 7.754], [3.338, 9.086, 12.135], [2.326, 8.56, 14.948], [10.487, 4.193, 14.239], [4.05, 10.208, 11.124], [0.204, 7.961, 6.242], [2.19, 4.404, 9.39], [7.568, 1.675, 10.83], [2.105, 6.807, 10.559], [3.466, 1.062, 11.801], [8.438, 7.204, 16.153], [8.663, 4.085, 8.868], [6.865, 0.49, 9.975], [3.37, 9.782, 9.725], [8.85, 1.371, 13.219], [2.322, 5.2, 10.798], [1.887, 1.801, 9.319], [1.03, 6.964, 13.274], [9.102, 10.183, 6.447], [2.8, 1.732, 5.111], [9.939, 0.973, 8.676], [10.284, 8.059, 23.462], [5.286, 7.983, 19.596], [8.286, 0.238, 20.26], [6.784, 2.811, 23.465], [1.464, 4.95, 20.098], [1.537, 4.104, 23.837], [3.284, 1.336, 22.075], [10.442, 4.906, 17.828], [10.282, 9.311, 21.879], [3.284, 2.81, 23.463], [3.513, 8.735, 19.767], [6.954, 9.071, 19.782], [7.604, 9.756, 17.929], [6.718, 4.349, 19.682], [8.534, 1.666, 23.889], [3.284, 6.587, 22.077], [6.785, 6.586, 22.077], [8.532, 9.354, 23.837], [8.534, 5.474, 22.364], [3.305, 10.28, 18.515], [10.285, 6.588, 22.073], [1.533, 1.664, 23.887], [3.16, 9.54, 16.516], [8.532, 5.328, 20.243], [3.049, 7.891, 17.682], [8.549, 1.246, 18.581], [3.284, 8.06, 23.464], [5.034, 1.664, 23.888], [1.416, 10.342, 20.257], [0.076, 7.776, 17.928], [10.284, 1.337, 22.076], [1.683, 0.359, 16.662], [1.478, 6.173, 15.873], [5.035, 6.914, 23.889], [6.309, 3.412, 16.202], [6.783, 9.31, 21.88], [10.283, 4.061, 21.882], [3.902, 0.274, 14.709], [1.67, 6.417, 18.027], [9.131, 8.847, 17.001], [6.785, 8.059, 23.464], [1.751, 7.627, 19.875], [8.274, 2.967, 19.59], [5.03, 4.105, 23.837], [8.531, 4.106, 23.839], [2.942, 2.249, 18.957], [6.784, 1.337, 22.077], [5.243, 0.044, 20.148], [8.536, 6.914, 23.889], [5.034, 0.224, 22.364], [6.475, 4.602, 17.761], [5.21, 2.912, 19.71], [3.284, 4.06, 21.879], [3.436, 4.101, 19.704], [4.866, 1.301, 18.582], [1.533, 0.224, 22.361], [4.986, 5.335, 20.282], [5.034, 5.474, 22.364], [5.033, 9.354, 23.837], [8.533, 0.225, 22.364], [6.784, 4.059, 21.881], [5.073, 10.368, 16.77], [0.015, 8.759, 19.819], [1.532, 9.355, 23.835], [9.49, 9.911, 15.364], [8.65, 6.439, 13.628], [3.284, 9.309, 21.88], [10.284, 2.81, 23.465], [10.057, 4.083, 19.746], [1.533, 5.474, 22.364], [1.533, 6.914, 23.889], [10.129, 10.245, 18.337], [9.434, 2.328, 16.306], [1.336, 8.288, 11.59], [2.797, 3.905, 15.787], [5.069, 6.704, 9.928], [10.1, 5.363, 12.629], [7.931, 4.716, 15.483], [9.135, 5.815, 10.893], [9.112, 8.767, 13.311], [1.455, 0.945, 18.555], [3.074, 4.987, 17.981], [5.148, 4.413, 14.838], [8.651, 8.07, 19.852], [6.215, 6.749, 14.861], [9.86, 4.3, 16.063], [1.382, 1.683, 14.244], [2.45, 0.282, 13.338], [4.462, 2.313, 16.535], [10.071, 1.189, 14.766], [5.631, 5.977, 12.561], [10.498, 2.244, 18.945], [6.748, 1.842, 17.754]]}, "structure_after_r2SCAN": {"cell_angstrom": [10.5, 10.5, 29.0], "elements": "O O Si O O O O O O O Si O O O Si Si O O Si Si O O Si Si O O Si O Si Si O Si Si Si Si Si O Si Si O Si O Si O O O O O Si O O O O O O Si O O O O O O O Si O O Si O O O O O Hf O O Hf O O O O O Hf Hf Hf O Hf O O O O Hf O O O Hf O O Hf Hf O O O O O O O Hf O O O Hf Hf Hf O O O O O O O O Hf O O O Hf Hf Hf O Hf O Hf O O Hf O O O O Hf Hf Hf O O O Sn Ag O Sn O O Ag Sn O O O O Sn O Sn O Sn O O O", "tags": "010111010010110100001001011111000111000000000101000011110111110111111000211212212211112222212211112211211212211121122121221121121222211211221221111111111111111111111", "positions_angstrom": [[8.918, 8.432, 8.29], [0.553, 9.837, 9.854], [9.775, 1.052, 7.056], [8.136, 9.877, 10.075], [8.755, 3.741, 11.557], [5.714, 10.34, 10.796], [4.837, 8.443, 7.888], [0.899, 10.122, 12.528], [6.283, 1.078, 8.504], [0.777, 1.049, 6.468], [5.199, 5.536, 11.018], [5.702, 6.305, 5.459], [10.0, 8.06, 10.995], [3.706, 4.948, 11.286], [7.134, 6.383, 6.331], [4.923, 1.505, 15.356], [3.78, 4.45, 5.204], [2.109, 9.531, 5.344], [1.842, 8.138, 6.185], [5.511, 2.351, 7.858], [6.402, 4.557, 10.477], [2.535, 3.349, 7.158], [4.111, 5.93, 5.855], [8.942, 2.14, 11.711], [6.579, 3.515, 7.635], [3.446, 6.772, 14.064], [0.568, 1.034, 9.779], [0.912, 5.075, 11.467], [8.049, 4.602, 10.332], [9.466, 8.992, 9.753], [4.159, 5.885, 7.479], [8.142, 3.76, 7.357], [2.794, 3.078, 8.727], [7.662, 6.885, 14.799], [4.982, 6.258, 13.949], [1.973, 7.373, 14.46], [8.94, 2.442, 6.756], [2.239, 0.499, 6.042], [9.228, 8.556, 6.699], [8.087, 7.658, 5.93], [5.133, 6.892, 8.322], [8.111, 5.044, 6.332], [3.501, 2.99, 5.893], [4.367, 2.756, 8.926], [4.866, 2.257, 6.384], [10.383, 1.724, 11.046], [2.849, 6.98, 5.536], [6.229, 2.136, 14.729], [3.508, 9.333, 8.217], [3.264, 0.193, 7.323], [6.653, 6.576, 7.874], [2.259, 8.384, 7.754], [3.412, 9.312, 12.146], [2.178, 8.921, 14.864], [10.299, 4.806, 13.873], [4.129, 10.319, 11.069], [0.204, 7.961, 6.242], [2.239, 4.453, 9.346], [7.643, 1.691, 10.802], [2.265, 7.044, 10.393], [3.583, 1.282, 11.534], [8.242, 7.749, 16.008], [8.663, 4.085, 8.868], [6.941, 0.506, 9.965], [3.391, 9.797, 9.722], [8.95, 1.593, 13.216], [2.244, 5.422, 10.657], [1.887, 1.814, 9.301], [1.033, 7.331, 13.104], [9.102, 10.183, 6.447], [2.8, 1.732, 5.111], [9.939, 0.973, 8.676], [10.099, 8.738, 23.174], [5.108, 8.635, 19.343], [8.099, 0.895, 20.002], [6.598, 3.49, 23.177], [1.29, 5.661, 19.792], [1.351, 4.783, 23.548], [3.098, 2.015, 21.787], [10.271, 5.539, 17.592], [10.097, 9.989, 21.591], [3.099, 3.489, 23.174], [3.356, 9.446, 19.478], [6.752, 9.743, 19.493], [7.37, 10.474, 17.686], [6.539, 5.005, 19.375], [8.349, 2.344, 23.601], [3.098, 7.266, 21.789], [6.6, 7.265, 21.788], [8.347, 10.033, 23.549], [8.349, 6.152, 22.076], [3.054, 10.981, 18.161], [10.1, 7.267, 21.785], [1.348, 2.342, 23.599], [2.947, 10.113, 16.249], [8.334, 5.997, 19.947], [2.882, 8.541, 17.531], [8.397, 1.874, 18.325], [3.099, 8.739, 23.176], [4.848, 2.343, 23.6], [1.276, 11.014, 19.969], [0.012, 8.414, 17.692], [10.098, 2.016, 21.788], [1.397, 1.03, 16.291], [1.274, 6.535, 15.691], [4.849, 7.593, 23.601], [6.341, 3.904, 15.928], [6.598, 9.988, 21.592], [10.098, 4.74, 21.594], [3.731, 0.768, 14.473], [1.5, 7.014, 17.94], [8.885, 9.351, 16.936], [6.6, 8.738, 23.176], [1.595, 8.303, 19.713], [8.095, 3.624, 19.294], [4.844, 4.783, 23.549], [8.345, 4.785, 23.551], [2.744, 2.924, 18.613], [6.599, 2.016, 21.789], [4.986, 0.665, 19.838], [8.351, 7.592, 23.601], [4.848, 0.902, 22.076], [6.28, 5.152, 17.453], [5.027, 3.54, 19.425], [3.098, 4.739, 21.591], [3.281, 4.732, 19.445], [4.671, 1.964, 18.268], [1.347, 0.903, 22.073], [4.818, 5.976, 19.994], [4.848, 6.153, 22.076], [4.848, 10.033, 23.549], [8.347, 0.904, 22.076], [6.598, 4.738, 21.593], [4.903, 10.836, 16.513], [-0.109, 9.425, 19.578], [1.347, 10.033, 23.547], [9.405, 10.396, 15.347], [8.572, 7.131, 13.474], [3.099, 9.987, 21.591], [10.099, 3.489, 23.177], [9.851, 4.732, 19.462], [1.348, 6.153, 22.076], [1.347, 7.592, 23.601], [9.971, 10.892, 18.106], [9.456, 2.986, 16.092], [1.529, 8.532, 11.471], [2.789, 4.464, 15.716], [5.035, 6.712, 9.902], [9.89, 6.033, 12.314], [7.883, 5.277, 15.257], [8.582, 6.044, 10.777], [9.106, 9.446, 13.17], [1.259, 1.605, 18.25], [2.977, 5.677, 17.758], [5.05, 4.835, 14.698], [8.494, 8.765, 19.32], [6.084, 7.234, 14.658], [9.912, 4.976, 15.735], [1.292, 2.248, 13.833], [2.366, 0.834, 13.018], [4.332, 2.785, 16.276], [10.217, 1.608, 14.826], [5.578, 6.185, 12.442], [10.334, 2.877, 18.751], [6.6, 2.449, 17.484]]}, "run_times": ["melt and quench of 2 cells with the learned potential PET-MAD, 64 runs (165 atoms): 2,189 to 5,012 s each on 4 vCPUs (AMD EPYC, Intel Xeon).", "r²SCAN relaxation, 127 runs (165 atoms): 136 to 1,533 s each on 16 vCPUs (AMD EPYC, Intel Xeon).", "HSE06 single point, 4 runs (165 atoms): 758 to 1,166 s each on 16 vCPUs (Intel Xeon)."]}